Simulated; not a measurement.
{"fragment": "I", "formula": "I", "covered_by": "F*, 16 in the cell, or 10.9 a nm²", "face": "θ-CuAl₂(001)", "about": "Part of a network of reactions for the thermal atomic layer deposition of CuAl2 on itself. The slab was cut from the crystal at rev-vdW-DF2's lattice (a = 6.044, c = 4.870 Å), and is 7.1 Å thick, with its lowest 55% of atoms held and Al outermost. In rev-vdW-DF2 it had the lowest surface energy of 29 endings of 9 low-index faces that aren't polar, each in its smallest cell, at chemical potentials midway between those of the film's equilibria with its two neighbouring solids. In rev-vdW-DF2's tests of this slab with Cl, CO and an adatom, a finer k-mesh than the energies' moved an energy of adsorption by up to 0.07 eV (5.8%), a wider cell (where the site was the same) by 0.02 eV (1.8%), and more held layers by 0.10 eV (8.0%), where the percentages are of those energies' mean size. The film is taken to be this form of the crystal, though it may grow in another, or be amorphous.", "method": "Plane-wave PAW DFT in our DFT code. rev-vdW-DF2 made the structures and vibrations, from starts that learned potentials proposed, and r²SCAN+rVV10, optB88-vdW and RPBE are single points on those structures. optB88-vdW is close kin to rev-vdW-DF2, so their agreement shows little. RPBE has no dispersion, so it binds large fragments too weakly, to the slab and to each other. A star marks what is adsorbed. Energies are electronic, with no zero-point energy unless they say so. PET-MAD ran with D3 dispersion. The slab is Al64Cu24, with its lowest 48 atoms held, in a cell of 1.46 nm² by 22.5 Å, with a dipole correction. Its k-mesh is 3×3 for structures and 3×3 for energies, which are extrapolated from a Gaussian smearing of 0.2 eV. Each energy had a search for lower electronic states. rev-vdW-DF2's also tested for a magnet, and the other methods have spin only where it found one. In a bond or a structure the slab's atoms are marked (s) and the layer's (l), and z is from the slab's highest atom under the layer alone. Atoms count as bonded within 1.22 times the sum of their covalent radii plus 0.1 Å, and hollows of different stacking aren't told apart. Wavenumbers are with the slab held still, so by the reduced mass the stretch of a bond to one of its atoms is too low, by up to about half where that atom is much the lighter. The layer is held still too, so the stretch of a heavy atom's bond to one of its light atoms can be several times too low. The layer's copies are spectators, and whatever the equation names is added to them. Every structure has that same count, which stay whole on the slab but are arranged anew, and its energy is taken against the layer alone, as its own search arranged it, which needn't be the lowest way. What is added can squeeze the spectators into the rest of a small cell, which can cost more than on a wide face at this coverage. Only a metal atom that is added, bare or in a complex, may bond to spectators, and not if one of its ligands is their like. Any other bond to one counts as another species, and so as another step. Whether such a layer would form, or last at a process's temperature, isn't tested here.", "the_layer_alone_in_rev-vdW-DF2": {"copies_by_their_bonds": {"F to 2 Al": 14, "F to 1 Al": 2}, "it_rebuilds_the_face": "It moves atoms of the slab by up to about 1.5 Å."}, "known_errors": ["Against 9 binding energies of H, O and small molecules on Ru, Rh and Ir, derived from measurements, the mean absolute error was 0.33 eV (29% of the mean size) in rev-vdW-DF2, 0.49 (43%) in r²SCAN+rVV10, 0.33 (29%) in optB88-vdW and 0.29 (25%) in RPBE. In rev-vdW-DF2, all of them were too strong. RPBE's error is mostly that of NH₃ and two alkanes, which it binds too weakly or not at all. In rev-vdW-DF2, 7 differences between them of over 0.2 eV (0.61 on average) were 25% off, and 100% had the right sign. So rev-vdW-DF2 missed our pass mark (0.2 eV and 25%, with differences under 50% off and 85% right in sign). Trends between faces are barely tested. No measured case had a halogen, a precursor or a large ligand, or was on Mo or a compound.", "That check is of clean faces. Among spectators only two values were checked, water's binding among O on Ru and CO's barrier to burning among O on Rh (with 0.44 of a layer, against the measured 0.5), and the mean absolute error was 0.18 eV (20% of the mean size) in rev-vdW-DF2, 0.33 (37%) in r²SCAN+rVV10, 0.18 (21%) in optB88-vdW and 0.27 (30%) in RPBE. These are too few for a pass.", "A lower arrangement may exist. A fragment that is no step's reactant has seldom had such a start.", "Of 161 random states and tops on covered faces, a search twice as long from another seed found one lower by over 0.1 eV for 29 (18%), by 1.12 eV at most, and only a higher one for 25. It found one for 1 of the 2 that had none.", "In 14 random cases with no spin in the narrower cells, VASP's r²SCAN+rVV10 gave the saddles' heights over their two ends within 0.008 eV of this program's on average (1.0% of their mean size), and 0.04 eV at worst."], "search": "The learned potential PET-MAD relaxed 56 starts, and then 32 changes to the lowest. Some were set aside, as one of the slab's atoms left its site (10 starts). Another learned potential relaxed the lowest again. DFT relaxed 5 of the proposed structures.", "reaction": "I(g) → I*", "its_energy_eV": {"covered": {"rev-vdW-DF2": -3.05, "r²SCAN+rVV10": -3.42, "optB88-vdW": -3.11, "RPBE": -2.56, "range": "0.86 eV, 28% of their mean size (0.37 eV without RPBE)", "signs": "agree"}, "clean": {"rev-vdW-DF2": -2.84, "r²SCAN+rVV10": -2.98, "optB88-vdW": -2.83, "RPBE": -2.38}}, "rise_from_the_clean_face_eV": {"rev-vdW-DF2": -0.21, "r²SCAN+rVV10": -0.44, "optB88-vdW": -0.28, "RPBE": -0.18, "range": "0.26 eV, 94% of their mean size (0.23 eV without RPBE)", "signs": "agree"}, "in_rev-vdW-DF2": {"bonded": "I to 2 Al", "bonded_on_the_clean_face": "I to 2 Al", "bonds_to_the_slab_Å": {"I1–Al(s)": [2.58, 3.15]}, "bader_charge_e": -0.64, "work_function_eV": {"the_layer_alone": 4.76, "with_it": 4.5}, "wavenumbers_cm-1": "42 50 126", "to_the_nearest_spectators_Å": ["I1–F(l) 3.37", "I1–F(l) 3.40", "I1–F(l) 3.64"], "structure_Å": "I1 0.00 0.00 2.09; Al(s) -0.17 0.54 -1.01; Al(s) 1.64 -0.92 0.31; F(l) 3.13 0.01 0.83; F(l) -1.07 -2.92 0.70; F(l) -2.79 -1.11 0.04"}, "notes_on_the_results": {"doubts": ["I*, with the layer, moves an atom of the slab by about 1.89 Å, so it doesn't simply lie on the face as that was cut."]}, "run_times": ["a search for a fragment's layers with the learned potential PET-MAD (112 atoms): 1,731 s on 16 vCPUs (AMD EPYC).", "anneals by molecular dynamics, and relaxations with a learned potential, and not DFT (104 atoms): 91 s on one shared H100.", "relaxations with a learned potential, and not DFT, 2 runs (104 to 105 atoms): 2 s each on one shared H100.", "rev-vdW-DF2 relaxation of a slab in our DFT code, 10 runs (104 to 105 atoms): 76 to 464 s each on 16 vCPUs (AMD EPYC, Intel Xeon).", "rev-vdW-DF2 single point on a slab in our DFT code, with a search for lower electronic states, 4 runs (104 to 105 atoms): 37 to 914 s each on 16 vCPUs (AMD EPYC, Intel Xeon).", "a search for a fragment's poses with the learned potential PET-MAD (89 atoms): 42 s on 16 vCPUs (AMD EPYC).", "a search for a fragment's poses among spectators with the learned potential PET-MAD (105 atoms): 660 s on 16 vCPUs (AMD EPYC).", "r²SCAN+rVV10 single point on a slab in our DFT code, with a search for lower electronic states, 2 runs (104 to 105 atoms): 138 to 158 s each on 16 vCPUs (AMD EPYC).", "optB88-vdW single point on a slab in our DFT code, with a search for lower electronic states, 2 runs (104 to 105 atoms): 37 to 306 s each on 16 vCPUs (AMD EPYC, Intel Xeon).", "RPBE single point on a slab in our DFT code, with a search for lower electronic states, 2 runs (104 to 105 atoms): 35 to 36 s each on 16 vCPUs (AMD EPYC).", "rev-vdW-DF2 force constants of an adsorbate by finite differences in our DFT code (105 atoms): 121 s on 16 vCPUs (AMD EPYC)."]}